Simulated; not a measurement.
{"formula": "NiAuAl2", "space_group": "P4/mmm", "property": "orbital make-up of the electronic states", "method": {"name": "r²SCAN, with Löwdin's projections of the states", "program": "our DFT code", "known_error": "In our tests on 61 crystals, our DFT code and VASP agreed within 0.05 eV on a centre and 1 point on a share nine times in ten, but another choice of orbitals often changes a share by 10 to 60% of itself, and typically moves a centre by 0.1 eV, or by 0.3 for an early metal's d and 0.7 for a metal's p."}, "notes": ["Our DFT code projects the states on free atoms' orbitals, made orthogonal by Löwdin's method, and our own script averages over energy, so counts and shares are approximate.", "A shell's centre is the mean energy of the middle 80% of its filled states, over all its element's atoms, and its marks are the means around their 10% and 90% points. Its count includes its share of the bonds, so a formally empty shell has one too.", "Energies are from the Fermi level, and states are counted down to −12 eV, or −17 for Al 3p. A shell may have gaps between its marks, so its centre is a mean and needn't be a level. Weight in a distant band can pull a mark far out, and the centre too.", "Densities of states are of both spins, and are converged to about 5%, except beside narrow peaks and in dips. Those at the Fermi level are averaged over about 0.1 eV, so beside a steep edge they take in its tail.", "The rest of the states lies in shells that aren't named, such as most elements' outer s, or in no orbital, as between the atoms. Most metals' empty p shells aren't projected on, so their neighbours' counts and shares take in part of that weight.", "These states are calculated without spin–orbit coupling, which would split Au 5d."], "values": {"filled_shells": {"Ni 3d": {"electrons_per_atom": 9.0, "centre_eV": -2.54, "lower_mark_eV": -4.0, "upper_mark_eV": -1.2}, "Au 5d": {"electrons_per_atom": 9.6, "centre_eV": -6.15, "lower_mark_eV": -7.9, "upper_mark_eV": -4.0}, "Al 3p": {"electrons_per_atom": 2.4, "centre_eV": -4.95, "lower_mark_eV": -9.1, "upper_mark_eV": -1.1}}, "states_at_the_fermi_level_per_eV_per_atom": 0.23, "mean_states_per_eV_per_atom_in_ranges_from_the_fermi_level": {"−1.5 to 0 eV": 0.41, "−0.3 to 0 eV": 0.24, "0 to 0.3 eV": 0.23, "0 to 1.5 eV": 0.26}, "shares_at_the_fermi_level_percent": {"Al 3p": 42, "Ni 3d": 28, "Au 5d": 7, "the rest": 24}, "states_at_the_fermi_level_per_eV_per_atom_of_its_element": {"Ni 3d": 0.25, "Au 5d": 0.06, "Al 3p": 0.19}}, "structure": {"cell": {"a": 2.964, "c": 6.3}, "sites": [["Ni", "1a", 0, 0, 0], ["Au", "1b", 0, 0, 0.5], ["Al", "2h", 0.5, 0.5, 0.2171]], "relaxed_in": "r²SCAN", "starting_structure": "a calculated one from the Alexandria database"}, "ground_state": {"method": "r²SCAN", "program": "our DFT code", "energy_above_hull_meV_per_atom": 78, "magnetic_order": "none"}, "notes_on_the_results": {"notes": ["Within 1.5 eV of the Fermi level the density of states, per eV and atom and averaged over about 0.1 eV, is highest (0.68) at −1.05 eV. Within 1.5 eV of the Fermi level it is lowest (0.22) at +0.05 eV."]}, "run_times": {"this_property": ["Our DFT code, r²SCAN single point with density of states (4 atoms, 864 k-points, 5,324-point k-mesh for the density of states): 14 s on 4 vCPUs (Intel Xeon)."]}}